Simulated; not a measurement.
{"formula": "SrCaMg2F8", "space_group": "I-4", "property": "point defect", "of": {"defect": "F vacancy", "site": ["F", "8g", 0.1827, 0.749, 0.8346]}, "method": {"name": "r²SCAN supercell at one k-point, searched from several starting structures in PBEsol, corrected for its size, and set against HSE06's band edges", "program": "VASP 6.6.1, with our DFT code for the band edges and the permittivity, and pydefect 0.10.1 for the correction", "known_error": "Seven anion vacancies' levels were 0.6 eV from measured ones on average; formation energies were 0.5 eV off for Schottky and Frenkel pairs, nearly all in halides, and a like calculation of neutral oxygen vacancies was 0.8 eV off."}, "notes": ["Charges from +1 to −1 were calculated, in a supercell of 60 atoms whose images lie 10.1 Å apart. There, at one mean-value k-point, away from Γ, VASP relaxed six defect structures with PBEsol, and then, with r²SCAN, the best at each charge that the defect held. A relaxation stops, often at its first step in the second functional, once it is predicted to gain under 4 meV more in the first or 8 meV in the second, and that gain is counted. One that runs out of steps may have up to 50 meV left. The size correction (after Kumagai and Oba) uses a static permittivity of 10.6 to 13.9 by axis.", "The remaining notes are on the crystal's structure and ground state.", "The gap of a halide in r²SCAN is typically 25 to 35% too narrow, by our tests."], "caution": "Some of these results are doubtful; see the notes after them.", "values": {"host_band_gap_eV": 9.15, "stable_charges": [1, 0, -1], "transition_levels": [{"charges": "+1/0", "above_valence_band_eV": 7.61, "below_conduction_band_eV": 1.54}, {"charges": "0/-1", "above_valence_band_eV": 7.62, "below_conduction_band_eV": 1.53}], "formation_energy_with_fermi_level_at_valence_band_top_eV": {"+1": -6.44, "0": 1.17, "-1": 8.79}, "formation_energy_with_fermi_level_in_mid_gap_eV": -1.86, "growth_for_these_energies": {"favours_the_defect": "most", "chemical_potentials_from_elements_at_0_K_eV": {"F": -5.75}, "in_equilibrium_with": ["the phases into which the crystal would decompose, in its place", "elemental Mg", "solid MgF₂ from the Materials Project"]}, "opposite_growth": {"chemical_potentials_from_elements_at_0_K_eV": {"F": -1.09}, "in_equilibrium_with": ["the phases into which the crystal would decompose, in its place", "F₂ gas at 1000 K and 1 bar"], "adds_to_formation_energy_eV": 4.66}, "unpaired_electrons": {"+1": 0, "0": 1, "-1": 0}, "capture_of_a_carrier": {"charge_before": 0, "captures": "hole", "zero_phonon_line_eV": 7.61, "relaxation_energy_eV": 2.58, "mean_phonon_energy_meV": 36, "huang_rhys_factor": 70.8, "classical_barrier_to_nonradiative_capture_eV": 2.45, "emission_peak_if_radiative_eV": 5.03, "emission_width_at_300_K_eV": 0.93}}, "structure": {"cell": {"a": 5.33, "c": 11.206}, "sites": [["Sr", "2a", 0, 0, 0], ["Ca", "2c", 0, 0.5, 0.25], ["Mg", "2b", 0, 0, 0.5], ["Mg", "2d", 0, 0.5, 0.75], ["F", "8g", 0.165, 0.252, 0.4089], ["F", "8g", 0.1827, 0.749, 0.8346]], "relaxed_in": "r²SCAN", "starting_structure": "a calculated one from the Alexandria database"}, "ground_state": {"method": "r²SCAN", "program": "our DFT code", "energy_above_hull_meV_per_atom": 67, "magnetic_order": "none"}, "notes_on_the_results": {"notes": ["From another starting structure this defect rearranged the whole cell, so a lower form exists, its energies are upper limits, and its levels may be wrong.", "Aligned by the mean electrostatic potential, HSE06's valence-band top lies 1.07 eV below r²SCAN's, and its conduction-band bottom 0.33 eV above r²SCAN's, whose gap is 7.75 eV with the supercell's settings. Unless it is said below, a deep level stays put while those edges move, so its depth changes by that edge's shift.", "At a charge of +1, its nearest Mg (at first 1.90 Å away) moves about 0.65 Å outwards. At a charge of 0, with one unpaired electron and 34% of the atoms' spin on one Mg, its nearest Mg (at first 1.90 Å away) moves about 0.1 Å inwards. At a charge of −1, its nearest Mg (at first 1.90 Å away) moves about 0.2 Å inwards.", "These energies put the crystal 67 meV per atom above its competing phases of other formulas, so it is taken as level with them, which narrows the chemical potentials' range or fixes them.", "At a charge of 0 the defect can capture a hole from the valence-band top, which frees 7.61 eV. The atoms then move, by 7.4 amu^½ Å in mass-weighted distance, and give 2.58 eV to phonons, so the emission peaks at 5.03 eV. Of that relaxation, 0.90 eV is the correction for the cell's size, mostly for the ions' polarisation beyond it. The motion and its forces are only those within the cell. By the forces that set off that motion, the phonons' mean energy is 36 meV, and so the Huang–Rhys factor is 71. That makes the band 0.72 eV wide at half its height in the cold, and 0.93 eV at 300 K. The two states' parabolas cross 2.4 eV up, which is the classical barrier to capture without light. Any error in HSE06's gap passes into these energies. Stiff modes rule the phonons' mean energy, so the Huang–Rhys factor is a lower bound. In our tests in GaN, this method's emission peaks were 0.15 to 0.9 eV too low.", "It didn't settle on every site, so a lower one may have been missed.", "F₂ is taken as no richer than at 1000 K and 1 bar, and all else is at 0 K. With the Fermi level less than 6.44 eV above the valence-band top, or less than 0.36 eV below the conduction-band bottom, its energy is below zero, so it would form until it had pushed the Fermi level back. No growth is in equilibrium with so unstable a crystal. Its own atoms' chemical potentials are on average 0.07 eV higher than those that are used, and one element's may be many times that, which would shift the formation energies, but not the levels.", "The charge 0 is stable by only 0.01 eV, which is within this method's error, so it may not be stable at all. HSE06 often makes so wide a gap too narrow, by a few tenths of an eV or, in the widest, by over 2 eV, so levels may lie further from one edge or both than is given, and one just inside the true gap may be missed. The edges' error also passes into the formation energies of charged states, and of those with a shallow or localised carrier."]}, "run_times": {"this_property": ["Our DFT code, r²SCAN single point (12 atoms, 75 k-points): 9 s on 4 vCPUs (Intel Xeon).", "Our DFT code, HSE06 single point with band energies (12 atoms, 32 k-points, bands at 1 k-point): 19 s on 16 vCPUs (AMD EPYC).", "Our DFT code, r²SCAN single point with band energies (12 atoms, 128 k-points, bands at 4 k-points): 15 s on 4 vCPUs (Intel Xeon).", "Our DFT code, r²SCAN DFPT Γ-point phonons, permittivity and Born charges with their ground state (12 atoms, 75 k-points, further k-points of its own for the field's response): 37 s on 16 vCPUs (Intel Xeon).", "pydefect, finite-size charge corrections, 7 runs: 1 to 3 s each on 4 vCPUs (AMD EPYC), summing to 14 s.", "Its runs, timed or not, include those on the perfect crystal, and any on an element, but not those behind its hull of competing phases."]}}